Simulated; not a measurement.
{"formula": "Eu2O2(CN2)", "space_group": "P-3m1", "property": "relaxed structure and formation energy", "method": {"name": "r²SCAN", "program": "dft", "known_error": "On compounds other than oxides and halides in our tests, it missed measured formation enthalpies by 0.06 eV per atom and volumes by 1.6% on average. Its competing phases and elements may have used any of our builds. Put on one zero, their energies agreed within 0.13 meV per atom in nine of ten, but about one magnetic run in fifty ended in another state."}, "notes": ["A learned potential took the relaxation's first steps, and DFT finished it. No distortion of lower symmetry was looked for, except any that an order of spins or orbitals brings, so the crystal may be unstable against one.", "The hull is built from a list of measured and predicted phases of these elements, in the same method. Most of those were relaxed by a learned potential and then loosely by DFT, which in a few left the potential's cell as it was.", "r²SCAN can make the volume of a compound of divalent Eu 5% too small. It also binds trivalent Eu too weakly, by about 0.6 eV for each Eu atom beyond its usual error, in our test against measurement.", "r²SCAN can choose the wrong magnetic order in a metal."], "caution": "Some of these results are doubtful; see the notes after them.", "values": {"formation_energy_eV_per_atom": -1.886, "energy_above_hull_meV_per_atom": 0, "cohesive_energy_eV_per_atom": 5.78, "band_gap_eV": 0.0, "states_at_fermi_level_per_eV_per_atom": 0.24, "unenhanced_sommerfeld_coefficient_mJ_per_K2_per_mol_of_atoms": 0.57, "density_g_per_cm3": 6.05, "volume_Å3_per_atom": 14.74, "magnetic_order": "ferromagnetic", "kind_of_order_is_decided_in_this_method": false, "net_moment_μB_per_formula_unit": 12.0, "dimensions_of_bonding": 3, "is_polar": false, "nearest_neighbours_Å": {"C–N": 1.23, "Eu–O": 2.29}, "neighbours": {"Eu": "4 O (3 at 2.29 and 1 at 2.33 Å) and 3 N at 2.60 Å", "C": "2 N at 1.23 Å (180° apart)", "O": "4 Eu (3 at 2.29 and 1 at 2.33 Å)", "N": "1 C at 1.23 Å and 3 Eu at 2.60 Å"}, "shortest_distances_of_other_pairs_Å": {"Eu–Eu": 3.7}, "lowest_mixture_of_other_formulas": [{"formula": "Eu3O4", "space_group": "Pnma", "share_of_atoms": 0.4, "formation_energy_eV_per_atom": -3.175, "structure_is_from": "the Materials Project"}, {"formula": "EuCN2", "space_group": "R-3m", "share_of_atoms": 0.343, "formation_energy_eV_per_atom": -0.935, "structure_is_by_analogy": true}, {"formula": "EuC2O2N2", "space_group": "R3c", "share_of_atoms": 0.2, "formation_energy_eV_per_atom": -1.329}, {"formula": "N2", "space_group": "Pa-3", "share_of_atoms": 0.057, "formation_energy_eV_per_atom": -0.016, "structure_is_from": "the Materials Project"}], "energy_above_that_mixture_meV_per_atom": -28}, "structure": {"cell": {"a": 3.812, "c": 8.202}, "sites": [["Eu", "2d", "1/3", "2/3", 0.3188], ["C", "1a", 0, 0, 0], ["O", "2d", "1/3", "2/3", 0.6034], ["N", "2c", 0, 0, 0.1497]], "relaxed_in": "r²SCAN", "before_relaxation": {"source": "a calculated one from the Materials Project", "space_group": "P-3m1", "cell": {"a": 3.862, "c": 8.354}, "sites": [["Eu", "2d", "1/3", "2/3", 0.3208], ["C", "1a", 0, 0, 0], ["O", "2d", "1/3", "2/3", 0.6034], ["N", "2c", 0, 0, 0.1481]]}}, "notes_on_the_results": {"notes": ["The states at the Fermi level are averaged over about 0.1 eV. Its bands overlap so little that this average may be what gives it most of them, so they and the Sommerfeld coefficient are only rough.", "In a separate calculation of its elastic constants at 0 K, a strain lowered the structure's energy, so it came out mechanically unstable. These values are for it undistorted.", "Through its 4 O and 3 N, Eu shares edges with 9 Eu. That count leaves out C.", "The formation energy is relative to distorted bcc Eu (antiferromagnetic in r²SCAN), graphite, O₂ molecules and N₂ molecules.", "Another structure of this formula, one built by analogy with a form of Y₂CO₂N₂, in space group P6_3/mmc, lies 1 meV per atom above the crystal, which counts as a tie, and has nearly the same volume.", "The relaxed crystal is itself among the listed phases, one from the Materials Project, and the Materials Project or the COD lists a sample in its space group.", "Its Eu has a moment of about 6 μB, which marks it as trivalent, or nearly so. The real trivalent ion has no moment in its ground state, since its orbital moment, which is left out here, cancels its spin. r²SCAN also puts its one empty majority-spin 4f level at or just above the Fermi level, which closes any real gap or makes it far too narrow.", "The magnetic order is undecided, since the lowest states are too close to rank with confidence.", "The gap depends on the order: in r²SCAN and on the same k-points, another state, with opposed spins and no net moment, has a gap of 0.24 eV.", "Any gap is under 0.05 eV, as the valence and conduction bands touch or nearly do. They are at most 0.02 eV apart. r²SCAN puts europium's filled 4f states too high, which often closes a gap, and then makes its magnetic order unreliable. In that functional the crystal's electrons nearly fill whole bands, so the real one may well be a semiconductor."]}, "run_times": {"relaxation_and_ground_state": ["r²SCAN single point, 5 runs (7 atoms, spin-polarised): from 7 s (108 k-points) to 26 s (882 k-points) on 4 vCPUs (AMD EPYC), summing to 84 s.", "r²SCAN single point, 7 runs (14 atoms, spin-polarised): from 7 s to 38 s (both of those: 288 k-points, light settings) on 16 vCPUs, summing to 1.8 min.", "r²SCAN relaxation (7 atoms, 450 k-points, spin-polarised, 7 steps): 14 s on 16 vCPUs (AMD EPYC).", "r²SCAN single point with band energies, 3 runs (7 atoms, 882 k-points, spin-polarised): from 12 s (bands at 265 k-points) to 23 s (bands at 425 k-points) on 16 vCPUs (AMD EPYC), summing to 56 s.", "r²SCAN single point with band energies, 2 runs (7 atoms, 882 k-points, bands at 14 k-points, spin-polarised): 14 to 24 s each on 4 vCPUs (AMD EPYC).", "Together these used 55 vCPU-minutes."]}}